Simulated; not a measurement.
{"material": "amorphous SiO₂/largely crystalline HfO₂ with an oxide layer of 50% Al and 50% Ra", "family": "dipole layers between amorphous silica and largely crystalline hafnia", "design": {"dopant": "Ra", "codopant": "Al", "share": 50}, "added_cations_1e14_per_cm2": {"Al": 3.63, "Ra": 3.63}, "method": "Learned potentials made this structure. NEP89 quenched the two films, and PET-MAD relaxed them, and then, with every mass set to 25 u, melted the middle of the stack at 5000 K, held it at 3200 K for 4.5 ps, cooled it to 1400 K in 9 ps and then to 100 K, and relaxed it. r²SCAN at 500 eV (PAW, Γ point, dipole correction) then relaxed it for up to 12 steps, towards 0.12 eV/Å. Atoms tagged 0 stayed where the potentials put them, and those tagged 2 moved as one body. The undoped stacks' and crystalline oxides' values were calculated beforehand in the DFT code, with the same PAW files. A threshold shift is the vacuum step of a blank, which is the same stack with a layer of HfO₂, less this stack's.", "check_against_measurements": "This method missed its check: for six elements, differences between mean shifts were 0.32 V off, where 0.25 was allowed and predicting no change gives 0.44. That supports a large change's direction, and not its size. The other quantities are unchecked. Measured with Al alone, in other stacks: +40 mV for each 10¹⁴/cm² (Suarez-Segovia et al., IEEE Electron Device Letters), and +0.12 V for 0.56 nm of its oxide (Zheng et al., IEEE Transactions on Electron Devices, 2022). No measured shift was compared for Ra.", "limits": "There is no silicon channel, gate metal or fixed charge, and the layer was put at the interface by hand. The potentials have no explicit long-range electrostatics. PET-MAD's energies favour large dipoles more than r²SCAN's do, so it probably exaggerates differences between layers. The slab's free faces can set its gap. The melt's height is fixed by an assumed volume for each oxide, which the added thickness mostly repeats.", "note": "This is one small glass. Its step scatters from glass to glass by 0.6 to 1.2 V, depending on the layer, so only the mean of many is a prediction. A state's shares are as the DFT code divides it among the atoms, and another division would give other shares.", "zero_of_the_shifts": "The blank only adds HfO₂ to HfO₂, which should shift nothing, yet its vacuum step lies 0.26 ± 0.05 V from that of the stack with no layer, for an unknown cause. So the zero of these shifts is unsure by about that much, and those from the blank were mostly more negative than the measured ones.", "threshold_shift_of_all_cells_V": {"mean": -0.494, "standard_error": 0.077, "cells": 127, "mean_from_the_stack_with_no_layer": -0.227}, "r2SCAN": {"vacuum_step_hafnia_less_silica_eV": -0.375, "slab_gap_eV": 4.306, "highest_filled_state_shares": {"Si": 0.0, "O": 0.95, "Hf": 0.04, "Ra": 0.0, "Al": 0.0}, "lowest_empty_state_shares": {"Si": 0.16, "O": 0.64, "Hf": 0.11, "Ra": 0.04, "Al": 0.05}, "threshold_shift_V": -0.587, "largest_force_left_eV_per_angstrom": 0.382, "dopants": {"Al": {"effective_coordination_number": 3.99, "oxygen_bond_angstrom": 1.816, "share_of_its_oxygens_on_Si": 0.33, "share_of_its_oxygens_on_Hf": 0.58}, "Ra": {"effective_coordination_number": 6.32, "oxygen_bond_angstrom": 2.789, "share_of_its_oxygens_on_Si": 0.27, "share_of_its_oxygens_on_Hf": 0.77}}, "Si_O_Si_bridges": 44, "oxygens_on_one_Si": 9, "O_O_bonds": 0}, "structure_from_the_learned_potentials": {"cell_angstrom": [10.5, 10.5, 29.0], "elements": "Si O Si O O Si Si O Si O O O O Si O Si O O O O Si O Si O O Si Si Si O O O O Si O O Si O O O Si O O O Si O Si O O O O O O O Si Si O O O O O O O Si Si Si O Si O O Si O O Hf Hf Hf Hf Hf O O O Hf Hf O Hf Hf O O O O O O Hf O O O O O O Hf Hf O Hf O O O O O O Hf O O O Hf O Hf O Hf Hf O O O O O Hf O Hf O O O O O Hf Hf O Hf Hf O O O O O O O O Ra O Ra Al O O Al O O O O Al Al Ra Ra O O O", "tags": "111100101001000000000101111000010101001010100010101100110001111111110011222122222111221121121212111112121112121222121121221212121221122121112122111111111111111111", "positions_angstrom": [[7.332, 4.839, 8.96], [5.98, 1.914, 11.832], [0.706, 9.609, 14.149], [1.004, 8.694, 15.43], [0.617, 8.298, 5.635], [5.634, 7.336, 8.315], [4.241, 1.781, 11.341], [6.863, 6.361, 8.765], [9.241, 6.364, 10.703], [8.092, 10.269, 7.711], [0.619, 5.64, 5.77], [4.81, 7.789, 9.647], [3.835, 1.949, 5.144], [0.667, 4.243, 6.601], [4.625, 6.351, 7.489], [8.202, 0.136, 6.117], [4.425, 3.103, 7.386], [7.179, 9.641, 5.305], [0.771, 4.534, 8.199], [8.822, 2.155, 8.345], [4.677, 1.736, 8.224], [6.466, 3.872, 9.973], [8.435, 2.931, 6.978], [1.787, 0.07, 10.594], [5.946, 4.548, 12.444], [3.244, 7.678, 10.075], [8.69, 3.02, 13.476], [1.352, 7.004, 6.231], [7.817, 1.752, 5.994], [5.42, 7.312, 5.143], [9.778, 3.491, 6.278], [10.134, 9.472, 10.118], [3.579, 0.453, 5.788], [7.956, 0.265, 10.196], [2.006, 3.444, 6.168], [2.667, 9.914, 11.828], [9.753, 10.49, 5.636], [1.272, 7.04, 7.864], [2.338, 8.665, 9.196], [5.799, 8.831, 5.709], [2.008, 10.117, 13.293], [2.869, 7.014, 5.682], [8.257, 3.284, 11.909], [7.788, 0.97, 8.76], [6.238, 1.427, 8.548], [0.658, 9.84, 6.132], [8.682, 5.134, 9.795], [2.009, 0.063, 5.578], [0.265, 6.424, 10.159], [0.725, 9.852, 7.742], [10.276, 8.844, 13.061], [8.404, 7.793, 10.629], [3.978, 0.544, 7.366], [3.627, 3.347, 5.99], [6.415, 5.081, 13.933], [8.317, 1.423, 13.584], [5.976, 8.555, 7.302], [4.214, 4.76, 5.391], [7.401, 4.099, 7.501], [7.635, 3.974, 14.288], [9.36, 6.037, 12.266], [4.083, 1.85, 9.73], [6.686, 3.454, 11.516], [1.254, 5.916, 8.997], [8.655, 9.416, 10.859], [3.414, 2.879, 12.073], [1.07, 9.676, 9.36], [3.022, 8.302, 11.585], [4.566, 9.791, 5.227], [4.319, 6.324, 5.887], [10.122, 3.22, 14.143], [2.69, 6.122, 9.831], [6.916, 4.347, 22.325], [9.504, 2.594, 23.424], [4.253, 9.596, 23.416], [0.454, 6.094, 19.72], [9.506, 9.594, 23.421], [8.357, 0.847, 23.849], [5.507, 6.095, 21.84], [2.785, 6.096, 22.036], [1.67, 4.347, 22.328], [2.655, 7.689, 18.018], [0.733, 6.797, 17.775], [5.765, 2.535, 19.675], [9.503, 6.093, 23.423], [5.547, 4.35, 23.8], [8.584, 8.956, 15.186], [1.239, 4.226, 20.058], [0.297, 7.849, 23.79], [4.209, 8.974, 18.586], [6.881, 0.842, 20.233], [1.67, 7.847, 22.32], [1.496, 7.926, 20.19], [8.355, 4.347, 23.852], [10.321, 3.177, 17.428], [0.296, 4.342, 23.797], [1.507, 0.787, 20.093], [9.523, 1.055, 19.247], [8.846, 7.484, 13.637], [0.537, 2.427, 19.308], [6.674, 4.34, 20.222], [6.919, 7.842, 22.321], [6.004, 6.06, 18.346], [2.783, 2.599, 22.04], [1.821, 1.841, 17.644], [8.235, 7.062, 17.351], [6.603, 7.94, 20.212], [0.258, 2.589, 21.842], [3.148, 0.397, 18.18], [8.037, 6.093, 22.03], [6.773, 10.136, 17.904], [5.504, 2.605, 21.84], [6.92, 0.847, 22.322], [2.782, 9.597, 22.028], [0.238, 9.514, 19.631], [5.546, 0.848, 23.788], [5.717, 9.737, 19.712], [0.65, 2.255, 15.871], [8.357, 7.84, 23.849], [9.228, 5.195, 19.306], [8.032, 2.598, 22.035], [3.106, 7.85, 23.847], [9.572, 9.453, 17.852], [4.253, 2.598, 23.426], [4.219, 3.773, 19.456], [1.667, 0.846, 22.322], [5.373, 4.962, 15.107], [3.106, 0.845, 23.847], [9.7, 6.518, 15.052], [0.255, 9.598, 21.836], [5.547, 7.847, 23.793], [9.979, 7.886, 16.547], [4.894, 5.575, 19.87], [3.106, 4.35, 23.857], [4.255, 6.097, 23.426], [7.922, 6.69, 19.235], [5.506, 9.592, 21.833], [1.659, 9.517, 18.112], [2.062, 3.261, 15.14], [9.485, 7.79, 19.882], [0.262, 6.092, 21.843], [10.458, 0.468, 14.856], [0.297, 0.842, 23.796], [8.029, 9.594, 22.039], [3.587, 4.342, 16.875], [3.451, 7.008, 16.435], [1.842, 4.625, 12.975], [8.466, 0.297, 18.041], [4.095, 0.227, 11.852], [4.409, 0.902, 19.625], [6.87, 0.53, 12.977], [6.196, 2.398, 17.691], [7.806, 9.619, 12.308], [6.99, 6.596, 13.855], [8.247, 1.161, 16.49], [6.161, 0.912, 16.613], [8.55, 0.231, 15.017], [8.041, 4.25, 16.944], [5.817, 7.926, 16.11], [6.524, 0.255, 14.748], [3.136, 6.171, 19.167], [4.409, 0.581, 16.682]]}, "structure_after_r2SCAN": {"cell_angstrom": [10.5, 10.5, 29.0], "elements": "Si O Si O O Si Si O Si O O O O Si O Si O O O O Si O Si O O Si Si Si O O O O Si O O Si O O O Si O O O Si O Si O O O O O O O Si Si O O O O O O O Si Si Si O Si O O Si O O Hf Hf Hf Hf Hf O O O Hf Hf O Hf Hf O O O O O O Hf O O O O O O Hf Hf O Hf O O O O O O Hf O O O Hf O Hf O Hf Hf O O O O O Hf O Hf O O O O O Hf Hf O Hf Hf O O O O O O O O Ra O Ra Al O O Al O O O O Al Al Ra Ra O O O", "tags": "111100101001000000000101111000010101001010100010101100110001111111110011222122222111221121121212111112121112121222121121221212121221122121112122111111111111111111", "positions_angstrom": [[7.29, 4.832, 8.943], [5.662, 1.923, 11.69], [0.192, 9.628, 13.716], [0.204, 8.3, 14.612], [0.617, 8.298, 5.635], [5.634, 7.336, 8.315], [3.945, 1.79, 11.279], [6.863, 6.361, 8.765], [9.228, 6.314, 10.722], [8.092, 10.269, 7.711], [0.619, 5.64, 5.77], [4.794, 7.8, 9.63], [3.835, 1.949, 5.144], [0.667, 4.243, 6.601], [4.625, 6.351, 7.489], [8.202, 0.136, 6.117], [4.425, 3.103, 7.386], [7.179, 9.641, 5.305], [0.771, 4.534, 8.199], [8.822, 2.155, 8.345], [4.677, 1.736, 8.224], [6.287, 3.856, 9.767], [8.435, 2.931, 6.978], [1.62, 0.025, 10.542], [5.509, 4.531, 12.091], [3.228, 7.676, 10.048], [8.231, 2.966, 13.295], [1.352, 7.004, 6.231], [7.817, 1.752, 5.994], [5.42, 7.312, 5.143], [9.778, 3.491, 6.278], [10.014, 9.247, 9.92], [3.579, 0.453, 5.788], [8.117, 0.338, 10.212], [2.006, 3.444, 6.168], [2.497, 9.869, 11.764], [9.753, 10.49, 5.636], [1.272, 7.04, 7.864], [2.326, 8.664, 9.173], [5.799, 8.831, 5.709], [1.662, 9.995, 13.132], [2.869, 7.014, 5.682], [7.934, 3.271, 11.713], [7.788, 0.97, 8.76], [6.238, 1.427, 8.548], [0.658, 9.84, 6.132], [8.616, 5.096, 9.825], [2.009, 0.063, 5.578], [0.238, 6.366, 10.138], [0.725, 9.852, 7.742], [9.652, 9.314, 12.438], [8.365, 7.72, 10.862], [3.978, 0.544, 7.366], [3.627, 3.347, 5.99], [5.993, 5.118, 13.541], [7.894, 1.36, 13.35], [5.976, 8.555, 7.302], [4.214, 4.76, 5.391], [7.401, 4.099, 7.501], [7.082, 3.916, 13.974], [9.411, 5.966, 12.277], [3.952, 1.801, 9.66], [6.369, 3.422, 11.31], [1.258, 5.911, 8.991], [8.673, 9.433, 11.018], [3.029, 2.852, 11.931], [0.964, 9.58, 9.332], [2.962, 8.288, 11.554], [4.566, 9.791, 5.227], [4.319, 6.324, 5.887], [9.588, 3.199, 14.069], [2.686, 6.119, 9.813], [6.55, 4.248, 21.869], [9.138, 2.494, 22.968], [3.887, 9.497, 22.96], [0.075, 5.978, 19.266], [9.14, 9.494, 22.965], [7.991, 0.748, 23.393], [5.141, 5.995, 21.385], [2.419, 5.997, 21.58], [1.304, 4.248, 21.872], [2.195, 7.582, 17.589], [0.25, 6.746, 17.33], [5.353, 2.444, 19.226], [9.137, 5.993, 22.967], [5.181, 4.25, 23.344], [8.098, 8.954, 14.807], [0.884, 4.136, 19.708], [-0.069, 7.75, 23.334], [3.735, 8.853, 18.235], [6.552, 0.744, 19.72], [1.304, 7.748, 21.864], [1.106, 7.839, 19.744], [7.989, 4.248, 23.396], [9.912, 3.159, 17.234], [-0.07, 4.243, 23.342], [1.173, 0.641, 19.677], [9.182, 0.885, 18.957], [8.344, 7.486, 13.306], [0.133, 2.355, 18.98], [6.279, 4.256, 19.757], [6.553, 7.742, 21.866], [5.468, 5.99, 17.992], [2.416, 2.5, 21.584], [1.391, 1.763, 17.345], [7.712, 6.999, 17.092], [6.247, 7.894, 19.785], [-0.108, 2.49, 21.386], [2.619, 0.273, 17.909], [7.671, 5.993, 21.574], [6.296, 10.108, 17.418], [5.138, 2.506, 21.384], [6.554, 0.747, 21.866], [2.416, 9.498, 21.572], [-0.238, 9.39, 19.203], [5.18, 0.749, 23.333], [5.307, 9.635, 19.242], [0.164, 2.18, 15.668], [7.99, 7.74, 23.393], [8.859, 5.053, 18.931], [7.666, 2.499, 21.579], [2.74, 7.751, 23.391], [9.014, 9.348, 17.514], [3.887, 2.499, 22.97], [3.787, 3.638, 19.08], [1.301, 0.747, 21.866], [4.978, 5.209, 14.733], [2.74, 0.746, 23.392], [8.803, 6.394, 14.844], [-0.111, 9.498, 21.38], [5.181, 7.748, 23.337], [9.381, 7.773, 16.206], [4.361, 5.466, 19.468], [2.74, 4.251, 23.401], [3.889, 5.998, 22.97], [7.478, 6.49, 18.935], [5.14, 9.493, 21.377], [1.141, 9.397, 17.603], [1.564, 3.157, 14.906], [9.075, 7.63, 19.504], [-0.104, 5.993, 21.387], [10.08, 0.384, 14.583], [-0.07, 0.742, 23.34], [7.663, 9.495, 21.584], [3.307, 4.181, 16.459], [2.927, 6.956, 15.978], [1.399, 4.667, 12.873], [7.997, 0.282, 17.756], [3.879, 0.243, 11.869], [4.038, 0.797, 19.24], [6.424, 0.456, 12.776], [5.669, 2.318, 17.209], [7.225, 9.552, 12.075], [6.586, 6.604, 13.222], [8.119, 1.214, 16.245], [5.497, 0.797, 16.24], [8.133, 0.227, 14.804], [7.636, 4.188, 16.563], [5.356, 7.807, 15.696], [6.063, 0.306, 14.563], [2.603, 5.993, 18.697], [3.786, 0.472, 16.335]]}, "run_times": ["melt and quench of 2 cells with the learned potential PET-MAD, 64 runs (162 atoms): 1,942 to 4,843 s each on 4 vCPUs (AMD EPYC, Intel Xeon).", "r²SCAN relaxation, 128 runs (162 atoms): 213 to 3,487 s each on 16 vCPUs (AMD EPYC, Intel Xeon).", "HSE06 single point, 4 runs (162 atoms): 489 to 642 s each on 16 vCPUs (AMD EPYC)."]}